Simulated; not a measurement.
{"formula": "La2YRh4Ga3", "space_group": "P-4m2", "property": "Bader charges", "method": {"name": "r²SCAN, with Bader's analysis of the density", "program": "our DFT code", "known_error": "In our tests on over 100 crystals, our DFT code's and VASP's mean charges of an element differed by 0.01 e in the median, and by about 0.3 e at most, in perchlorates, where our DFT code's match a calculation with all the electrons."}, "notes": ["Sites are numbered by element in the order of the structure's list, and are given only where an element's atoms differ by 0.05 e or more.", "A Bader charge is not an oxidation state: in a salt it's usually smaller, and in an alloy it also counts how the atoms share the space.", "Our own script averages the atoms' charges, and gives any maximum of the density on a bond between two like atoms of a non-metal or metalloid to those atoms.", "Electrons between the atoms, as in an electride, count as an atom's unless the density has a maximum there."], "structure": {"cell": {"a": 4.302, "c": 10.903}, "sites": [["La", "2g", 0, 0.5, 0.2771], ["Y", "1a", 0, 0, 0], ["Rh", "1c", 0.5, 0.5, 0.5], ["Rh", "1d", 0, 0, 0.5], ["Rh", "2g", 0, 0.5, 0.8464], ["Ga", "1b", 0.5, 0.5, 0], ["Ga", "2g", 0, 0.5, 0.6134]], "relaxed_in": "r²SCAN", "starting_structure": "a calculated one from the Alexandria database"}, "values": {"mean_charges_e": {"La": 1.56, "Y": 1.53, "Rh": -1.16, "Ga": 0.0}, "charges_of_unlike_sites_e": {"Rh1": -0.84, "Rh2": -0.85, "Rh3": -1.47, "Ga1": -0.27, "Ga2": 0.13}, "mean_basin_volumes_Å3": {"La": 22.1, "Y": 15.4, "Rh": 23.1, "Ga": 16.6}}, "ground_state": {"method": "r²SCAN", "program": "our DFT code", "energy_above_hull_meV_per_atom": 41, "magnetic_order": "none"}, "run_times": {"this_property": ["Our DFT code, r²SCAN single point with Bader charges (10 atoms, 432 k-points): 41 s on 4 vCPUs (AMD EPYC)."]}}